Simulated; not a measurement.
{"formula": "SrAu4In2Al", "space_group": "R-3m", "property": "orbital make-up of the electronic states", "method": {"name": "r²SCAN, with Löwdin's projections of the states", "program": "our DFT code", "known_error": "In our tests on 61 crystals, our DFT code and VASP agreed within 0.05 eV on a centre and 1 point on a share nine times in ten, but another choice of orbitals often changes a share by 10 to 60% of itself, and typically moves a centre by 0.1 eV, or by 0.3 for an early metal's d and 0.7 for a metal's p."}, "notes": ["Our DFT code projects the states on free atoms' orbitals, made orthogonal by Löwdin's method, and our own script averages over energy, so counts and shares are approximate.", "A shell's centre is the mean energy of the middle 80% of its filled states, over all its element's atoms, and its marks are the means around their 10% and 90% points. Its count includes its share of the bonds, so a formally empty shell has one too.", "Energies are from the Fermi level, and states are counted down to −12 eV, or −17 for In 5s, In 5p and Al 3p. A shell may have gaps between its marks, so its centre is a mean and needn't be a level. Weight in a distant band can pull a mark far out, and the centre too.", "Densities of states are of both spins, and are converged to about 5%, except beside narrow peaks and in dips. Those at the Fermi level are averaged over about 0.1 eV, so beside a steep edge they take in its tail.", "The rest of the states lies in shells that aren't named, such as most elements' outer s, or in no orbital, as between the atoms. Most metals' empty p shells aren't projected on, so their neighbours' counts and shares take in part of that weight.", "The empty d shell of Sr is projected on for the shares, and not for the counts.", "The d shell of Sr is wide enough to take in part of the neighbours' states, so its weight at the Fermi level can be too high.", "These states are calculated without spin–orbit coupling, which would split Au 5d and In 5p."], "structure": {"cell": {"a": 4.628, "c": 28.523}, "sites": [["Sr", "3a", 0, 0, 0], ["Au", "6c", 0, 0, 0.1452], ["Au", "6c", 0, 0, 0.4044], ["In", "6c", 0, 0, 0.2475], ["Al", "3b", 0, 0, 0.5]], "relaxed_in": "r²SCAN", "starting_structure": "a calculated one from the Alexandria database"}, "values": {"filled_shells": {"Au 5d": {"electrons_per_atom": 9.7, "centre_eV": -5.05, "lower_mark_eV": -6.4, "upper_mark_eV": -3.8}, "In 5s": {"electrons_per_atom": 1.4, "centre_eV": -5.53, "lower_mark_eV": -8.5, "upper_mark_eV": -1.2}, "In 5p": {"electrons_per_atom": 2.4, "centre_eV": -3.27, "lower_mark_eV": -7.0, "upper_mark_eV": -0.5}, "Al 3p": {"electrons_per_atom": 2.3, "centre_eV": -4.63, "lower_mark_eV": -8.1, "upper_mark_eV": -0.7}}, "states_at_the_fermi_level_per_eV_per_atom": 0.3, "mean_states_per_eV_per_atom_in_ranges_from_the_fermi_level": {"−1.5 to 0 eV": 0.32, "−0.3 to 0 eV": 0.32, "0 to 0.3 eV": 0.28, "0 to 1.5 eV": 0.36}, "shares_at_the_fermi_level_percent": {"In 5p": 29, "Sr 4d": 17, "Al 3p": 13, "Au 5d": 11, "In 5s": 8, "the rest": 22}, "states_at_the_fermi_level_per_eV_per_atom_of_its_element": {"Sr 4d": 0.41, "Au 5d": 0.067, "In 5s": 0.095, "In 5p": 0.34, "Al 3p": 0.3}}, "ground_state": {"method": "r²SCAN", "program": "our DFT code", "energy_above_hull_meV_per_atom": 97, "magnetic_order": "none"}, "notes_on_the_results": {"notes": ["Within 1.5 eV of the Fermi level the density of states, per eV and atom and averaged over about 0.1 eV, is highest (0.48) at +0.85 eV. Within 1.5 eV of the Fermi level it is lowest (0.26) at +0.35 eV."]}, "run_times": {"this_property": ["Our DFT code, r²SCAN single point with density of states, 2 runs (8 atoms, 9×9×9 k-mesh, 17×17×17 k-mesh for the density of states): 28 to 39 s each on 16 vCPUs (AMD EPYC).", "Of these, the runs added for the analysis of the shells (methods run: r²SCAN) used 7.5 vCPU-minutes.", "Of these, the runs added for the analysis of the Fermi level (methods run: r²SCAN) used 10 vCPU-minutes.", "A calculation may also rest on runs that weren't added for it."]}}